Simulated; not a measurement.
{"formula": "Y2Te5", "space_group": "Cmcm", "property": "orbital make-up of the electronic states", "method": {"name": "r²SCAN+rVV10, with Löwdin's projections of the states", "program": "our DFT code", "known_error": "In our tests on 61 crystals, our DFT code and VASP agreed within 0.05 eV on a centre and 1 point on a share nine times in ten, but another choice of orbitals often changes a share by 10 to 60% of itself, and typically moves a centre by 0.1 eV, or by 0.3 for an early metal's d and 0.7 for a metal's p."}, "notes": ["Our DFT code projects the states on free atoms' orbitals, made orthogonal by Löwdin's method, and our own script averages over energy, so counts and shares are approximate.", "A shell's centre is the mean energy of the middle 80% of its filled states, over all its element's atoms, and its marks are the means around their 10% and 90% points. Its count includes its share of the bonds, so a formally empty shell has one too.", "Energies are from the Fermi level, and states are counted down to −17 eV. A shell may have gaps between its marks, so its centre is a mean and needn't be a level. Weight in a distant band can pull a mark far out, and the centre too.", "Densities of states are of both spins, and are converged to about 5%, except beside narrow peaks and in dips. Those at the Fermi level are averaged over about 0.1 eV, so beside a steep edge they take in its tail.", "The rest of the states lies in shells that aren't named, such as most elements' outer s, or in no orbital, as between the atoms. Most metals' empty p shells aren't projected on, so their neighbours' counts and shares take in part of that weight.", "The d shell of Y is wide enough to take in part of the neighbours' states, so its weight in the filled states and at the Fermi level can be too high.", "These states are calculated without spin–orbit coupling, which would split Te 5p."], "structure": {"cell": {"a": 4.364, "b": 43.56, "c": 4.352}, "sites": [["Y", "4c", 0, 0.099, 0.25], ["Y", "4c", 0, 0.3072, 0.25], ["Te", "4c", 0, 0.1732, 0.25], ["Te", "4c", 0, 0.379, 0.25], ["Te", "4c", 0, 0.5429, 0.25], ["Te", "4c", 0, 0.7502, 0.25], ["Te", "4c", 0, 0.9572, 0.25]], "relaxed_in": "r²SCAN+rVV10", "starting_structure": "a calculated one, made by putting other elements into a structure from the Materials Project or the Crystallography Open Database and relaxing it with the learned potential PET-OMat"}, "values": {"filled_shells": {"Y 4d": {"electrons_per_atom": 2.0, "centre_eV": null, "lower_mark_eV": null, "upper_mark_eV": -1.3}, "Te 5s": {"electrons_per_atom": 1.8, "centre_eV": -11.41, "lower_mark_eV": -13.2, "upper_mark_eV": -7.8}, "Te 5p": {"electrons_per_atom": 4.3, "centre_eV": -3.06, "lower_mark_eV": -5.7, "upper_mark_eV": -1.1}}, "states_at_the_fermi_level_per_eV_per_atom": 0.16, "mean_states_per_eV_per_atom_in_ranges_from_the_fermi_level": {"−1.5 to 0 eV": 0.42, "−0.3 to 0 eV": 0.17, "0 to 0.3 eV": 0.17, "0 to 1.5 eV": 0.21}, "shares_at_the_fermi_level_percent": {"Te 5p": 82, "Y 4d": 7, "Te 5s": 6, "the rest": 4}, "states_at_the_fermi_level_per_eV_per_atom_of_its_element": {"Y 4d": 0.041, "Te 5s": 0.013, "Te 5p": 0.18}}, "ground_state": {"method": "r²SCAN+rVV10", "program": "our DFT code", "energy_above_hull_meV_per_atom": 12, "magnetic_order": "none"}, "notes_on_the_results": {"notes": ["Part of Y 4d lies far down, among the s bands, which pull its lower mark down to −9.9 eV, and can pull its centre too, which comes out at −3.28 eV, so neither is given as a value.", "Within 1.5 eV of the Fermi level the density of states, per eV and atom and averaged over about 0.1 eV, is highest (0.85) at the lower end of that range. Within 1.5 eV of the Fermi level it is lowest (0.16) at the Fermi level."]}, "run_times": {"this_property": ["Our DFT code, r²SCAN+rVV10 single point with density of states (14 atoms, 8×8×8 k-mesh, 15×15×15 k-mesh for the density of states): 2.5 min on 16 vCPUs (AMD EPYC)."]}}